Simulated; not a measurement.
{"formula": "SrInAl", "space_group": "C2/m", "property": "plasma frequency and Fermi velocity", "method": {"name": "r²SCAN", "program": "The DFT code and BoltzTraP2 26.3.1", "known_error": "In our tests on 28 metals, its plasma frequencies missed the measured ones by 13% in the median and were mostly too high, most of all in the magnets Fe and FeSn, at 1.7 and 2.6 times the measured."}, "notes": ["BoltzTraP2 interpolated the bands from 1014 irreducible k-points. The sums over the Fermi surface are at 300 K, without spin–orbit coupling. The plasma frequency is Drude's, unscreened. All electrons are taken to have one mean free path λ, which isn't calculated. Correlations that make electrons heavier are left out."], "caution": "The crystal's structure or ground state is in some doubt; see the notes after the results.", "structure": {"cell": {"a": 11.451, "b": 4.939, "c": 8.058, "beta": 133.8}, "sites": [["Sr", "4i", 0.0465, 0, 0.2975], ["In", "4i", 0.3314, 0, 0.2627], ["Al", "4i", 0.3467, 0, 0.9074]], "relaxed_in": "r²SCAN", "starting_structure": "a calculated one from the Materials Project"}, "values": {"plasma_frequency_eV": 2.64, "rms_fermi_velocity_1e5_m_per_s": 5.49, "resistivity_times_mean_free_path_1e-16_ohm_m2": 42.0, "lowest_plasma_frequency_eV": 2.04, "highest_plasma_frequency_eV": 3.11, "resistivity_times_mean_free_path_along_best_axis_1e-16_ohm_m2": 32.6, "resistivity_times_mean_free_path_along_worst_axis_1e-16_ohm_m2": 66.2}, "ground_state": {"method": "r²SCAN", "program": "dft", "energy_above_hull_meV_per_atom": 15, "magnetic_order": "none"}, "notes_on_the_results": {"notes": ["The plasma frequency is 3.11 eV along b, 2.68 at 12° from the normal to the bc plane and 2.04 at 12° from c, with a root mean square of 2.64. On their own k-mesh, these sums have 0.24 states per eV and atom at the Fermi level.", "The resistivity times λ is 32.6 × 10⁻¹⁶ Ω m² along b, 38.9 at 11° from the normal to the bc plane and 66.2 at 11° from c, with a harmonic mean of 42.0.", "The remaining notes are on the crystal's structure and ground state.", "Learned potentials relaxed some other structures of this formula and put them higher, and DFT didn't calculate them, so one may still be lower."]}, "run_times": {"this_property": ["r²SCAN single point with band energies, 5 runs (6 atoms, 288 k-points): from 8 s (bands at 137 k-points) to 15 s (bands at 1,014 k-points) on 16 vCPUs (AMD EPYC), summing to 53 s.", "BoltzTraP2, band interpolation and Boltzmann transport, 3 runs (6 atoms, 4 bands): from 3 s (137 irreducible k-points) to 6 s (1,014 irreducible k-points) on 4 vCPUs (Intel Xeon), summing to 13 s.", "Together these used 15 vCPU-minutes."]}}